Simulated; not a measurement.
{"film": "amorphous In–Ga–Zn oxide (In:Ga:Zn = 1:1:4)", "defect": "one H in an oxygen vacancy", "method": "Plane-wave PAW DFT in VASP 6.6.1, with the potentials In_d, Ga_d_GW, Zn, O and H, at 450 eV, in a periodic amorphous cell of about 72 metal atoms, made self-consistent at the one k-point (¼, ¼, ¼). Each run begins with a rough one in PBEsol, which in a charged cell gives a BRMIX warning, as it starts from neutral atoms. Every run is a single point at a structure that r²SCAN relaxed in our DFT code, in a cell that a learned potential had quenched. A defect's structure is a minimum from a search about one site. It needn't be the lowest there, nor its charge the stable one. The cell has one defect for about 100 O, and a uniform background cancels any charge. Its O are matched to the perfect film's by the least movement, which also names any vacant site, and a distance from the defect is from the nearest of that site and its H. r²SCAN and LAK are meta-GGAs, and HSE06 is a screened hybrid. A shift is a core electron's binding energy, as XPS sees it, less its element's mean in the perfect cell. An initial-state shift has no hole, and is that of the depth of r²SCAN's 1s level, for the metals too. A shift with the hole comes from the cost in total energy of taking an electron from one atom's O 1s, In 3d, Ga 2p or Zn 2p shell and out of the cell, while the valence electrons relax, without spin, and the atoms and the other core electrons are held. That cost less the 1s level's depth is set against its mean over eight O, or two atoms of that metal, drawn at random from the perfect cell, and the difference is added to the initial-state shift. A defect's cell is aligned with the perfect one on the levels of the half of the atoms that lie furthest from the defect. The atoms described are any hydroxyl's O, the nearest metal to any H on metal and, where electrons are trapped, the nearby metal or pair of metals whose spheres gain most s electrons in r²SCAN. Beside an H, those must also match the metals that hold the electrons in our DFT code. If that leaves no O or no metal, the most changed one is added, which is that within 4 Å whose 1s level the defect moves most, up or down. In, Ga and Zn count as bonded to O within 2.65, 2.35 and 2.5 Å, and to H within 2.45, 2.2 and 2.25, and H to O within 1.3.", "film's_making": "The film is modelled by 6 cubic, periodic and stoichiometric cells of 156 atoms, with no surface and no hydrogen of their own. A learned potential cooled each from a melt, at 10 K/ps from 1,900 to 700 K, at no pressure. 2 more of this film's cells were dropped for beginning to crystallise. r²SCAN relaxed the cells to zero pressure, though a cube keeps a shear stress of about 1 GPa, and aged them: it put a vacancy (neutral, and +2) or a proton at each O, or a hydride beside each metal atom, relaxed, undid that and relaxed again, and kept any form that was over 0.04 eV lower with no O–O or metal–metal bond. A wider search can still find lower ones. A sputtered or ALD film isn't made so, and its structure may differ.", "known_errors": "An initial-state shift can have the wrong sign beside a defect: in our first 450 or so defects, r²SCAN's hole added 0.4 to 1.0 eV at a hydroxyl, and took 0.3 to 1.0 eV from a metal with trapped electrons, 0.2 ± 0.1 from a hydride's metal and 0.1 ± 0.2 from an O beside a vacancy. Beside a charged defect that was alone, with no free carriers, the shifts would be roughly 0.2 eV higher for each positive charge and lower for each negative one, which can be 100% of them, and that isn't added. The few drawn atoms leave the zero of the shifts with a hole unsure by about 0.04 eV, or 8% of a shift of 0.5 eV. In five defects' cells, a cutoff of 600 eV or four k-points moved r²SCAN's shifts by at most 0.01 eV, or 2% of their mean size. Between gases, such shifts were within about 5% of those of PySCF with all electrons, though each metal had only two or three gases. No larger cell was tried, and no second code has repeated a film.", "lab_check": "Against hydroxyls' measured O 1s shifts in eight crystalline hydroxides and oxyhydroxides, r²SCAN's were 14% (0.16 eV) off on average, mostly too small, which passes our bar of 25%. LAK's and HSE06's were 12% off. In amorphous InGaZnO₄, ZnGa₂O₄ and ZnAl₂O₄, seven separations of O 1s from a metal's line, less the same in that metal's own oxide, were 92% (0.23 eV) off in r²SCAN, which misses that bar, though the sources themselves scatter by 0.1 to 0.3 eV. The shifts of metal–metal bonds in GaSe and InSe had the right sign and were 33% too small, but are too few for a test. No shift at a vacancy or a hydride was checked.", "series": "XPS shifts: single H atoms in oxygen vacancies in amorphous In–Ga–Zn oxide (In:Ga:Zn = 1:1:4)", "cell": {"name": "cell 6, site 108", "atoms_with_no_defect": "In12 Ga12 Zn48 O84", "side_Å": 12.51, "film's_density_g/cm³": 5.7}, "charge": "+1", "hydrogen_is": "H on metal", "metals_about_the_vacant_site_in_the_perfect_film": "InZn2", "atoms_within_4_Å_of_the_defect_or_described_below,_by_their_numbers_in_this_cell,_xyz_in_Å": "the vacant site: 0.42 0.36 0.43; H 155: 0.00 0.00 0.00; Zn 45: 1.02 -1.23 0.42; Zn 70: -1.06 0.02 1.28; O 135: 0.13 -0.18 2.93; O 111: 2.61 -0.85 1.53; Zn 29: 1.59 2.92 0.40; O 101: 2.09 1.99 -1.22; O 85: 0.48 0.03 -2.95; O 82: -2.23 1.54 1.31; In 1: 2.07 0.61 2.95; O 79: -2.18 -1.60 1.42; O 116: 0.22 -3.07 0.33; O 151: 2.36 -1.76 -0.98; In 9: 0.32 2.03 -2.43; O 127: -1.53 2.34 -1.64; O 91: -0.09 3.56 1.02; O 76: 2.81 2.24 1.80; Zn 68: -1.72 -2.95 0.10; Zn 27: -1.73 3.07 0.14; Zn 28: 1.93 -1.18 -2.76; Ga 16: 3.78 -1.35 0.19; O 133: -2.32 -2.66 -1.72; Zn 30: 1.28 -3.56 -1.23", "about_this_form": ["The film doesn't go back once this defect is undone, so its changes include a lasting rearrangement."], "atoms": [{"line": "O 1s of atom 111", "is": "the most changed O within 4 Å", "neighbours_(and_how_many_O_each_metal_has)": "Ga at 1.85 Å (4 O), Zn at 1.97 Å (3 O), In at 2.10 Å (5 O)", "from_the_defect_Å": 2.73, "in_the_perfect_film": "Ga at 1.91 Å (4 O), Ga at 1.94 Å (4 O), Zn at 2.08 Å (4 O), In at 2.28 Å (5 O)", "moved_from_there_Å": 0.29, "initial-state_shift_in_r²SCAN_eV": -0.48, "of_which_the_change_from_the_perfect_film_eV": -0.74, "shift_with_the_hole_eV": {"r²SCAN": -0.46, "LAK": -0.46, "HSE06": -0.49}}, {"line": "Zn 2p of atom 45", "is": "the nearest metal to an H on metal", "neighbours": "O at 1.97, 2.01 and 2.01 Å; H at 1.65 Å; nearest metal Zn at 2.57 Å", "from_the_defect_Å": 1.65, "in_the_perfect_film": "O at 1.92, 1.93, 1.96 and 2.08 Å; nearest metal Ga at 2.75 Å", "moved_from_there_Å": 0.2, "initial-state_shift_in_r²SCAN_eV": 0.49, "of_which_the_change_from_the_perfect_film_eV": 0.34, "shift_with_the_hole_eV": {"r²SCAN": 0.23, "LAK": 0.22, "HSE06": 0.22}}], "other_atoms_within_4_Å": {"columns": "the atom (and its neighbours), its distance from the defect in Å, its initial-state shift in r²SCAN, and the change in that from the perfect film, in eV", "rows": ["Zn 70 (3 O and 1 H, was 4 O) 1.66 0.48 0.59", "O 135 (In2Zn2) 2.58 -0.17 -0.26", "Zn 29 (4 O) 2.81 -0.34 -0.36", "O 101 (InGaZn, was InGaZn2) 2.86 -0.23 -0.70", "O 85 (InGaZn) 2.99 -0.63 -0.41", "O 82 (GaZn2) 3.01 -0.29 -0.01", "In 1 (5 O) 3.03 -0.42 -0.61", "O 79 (InZn3) 3.05 -0.01 -0.26", "O 116 (Zn4) 3.10 0.15 -0.49", "O 151 (GaZn3, was GaZn2) 3.11 -0.33 0.16", "In 9 (5 O, was 4 O) 3.18 -0.31 -0.35", "O 127 (InZn2) 3.25 -0.49 -0.24", "O 91 (Zn4) 3.29 -0.54 -0.18", "O 76 (In2Zn2) 3.33 0.23 -0.20", "Zn 68 (4 O) 3.42 -0.12 -0.40", "Zn 27 (4 O) 3.46 -0.68 -0.20", "Zn 28 (4 O) 3.57 -0.69 -0.22", "Ga 16 (4 O) 3.78 -0.11 -0.16", "O 133 (Zn4) 3.93 -0.13 -0.31", "Zn 30 (4 O) 3.98 0.11 -0.27"]}, "initial-state_shifts_in_r²SCAN_of_the_cell's_83_O": {"mean_change_from_the_perfect_film_of_the_12_within_4_Å_eV": -0.3, "greatest_eV": {"here": 0.68, "at_the_same_sites_in_the_perfect_film": 0.64}, "number_over_+0.8_eV": {"here": 0, "at_the_same_sites_in_the_perfect_film": 0}}, "rough_addition_to_the_shifts_beside_the_defect_if_it_were_alone,_with_no_background_or_free_carriers,_as_a_point_charge_in_the_film's_calculated_static_permittivity_eV": 0.22, "mean_seconds_for_one_hole_on_16_vCPUs,_with_the_last_two_starting_from_r²SCAN's_orbitals": {"the start in PBEsol": 296, "r²SCAN": 484, "LAK": 544, "HSE06": 2869}, "run_times": ["r²SCAN ground state, with core levels and field gradients, in VASP, 2 runs (156 atoms): 728 to 1,045 s each on 16 vCPUs (AMD EPYC, Intel Xeon).", "single points with a core hole in r²SCAN, then LAK, then HSE06, in VASP, 2 runs (156 atoms): 4,191 to 4,198 s each on 16 vCPUs (AMD EPYC, Intel Xeon).", "LAK ground state, with core levels and field gradients, in VASP (156 atoms): 634 s on 16 vCPUs (AMD EPYC).", "HSE06 ground state, with core levels and field gradients, in VASP (156 atoms): 2,913 s on 16 vCPUs (Intel Xeon)."]}